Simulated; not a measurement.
{"formula": "C19H13Br2N3O2", "space_group": "C2/c", "property": "relaxed structure and formation energy", "method": {"name": "r²SCAN+rVV10", "program": "dft", "known_error": "On molecular and organic crystals with hydrogen in our tests, none with a Hubbard U, it put 14 formation energies 0.1 eV per atom below their measured enthalpies, and made volumes 5% too small, on average. Its competing phases and elements may have used any of our builds. Put on one zero, their energies agreed within 0.13 meV per atom in nine of ten, but about one magnetic run in fifty ended in another state."}, "notes": ["The hull is built from a list of measured and predicted phases of these elements, in the same method. Most of those were relaxed by a learned potential and then loosely by DFT, which in a few left the potential's cell as it was.", "The formation energy leaves out zero-point energy, which matters with so much hydrogen, and in our tests those of compounds rich in N–H bonds lay 0.06 to 0.19 eV per atom below their measured enthalpies.", "The cohesive energy is relative to free atoms, and not to free molecules.", "An organic compound can lie far above the hull and still keep, since its bonds change only over high barriers.", "The groups are judged by their atoms' distances, and leave out bonds to metals.", "A label such as C1 counts that element's sites, in the structure's order.", "The formation energy is relative to graphite, H₂ molecules, O₂ molecules, N₂ molecules and solid Br₂.", "Our list of phases has no other structure of this formula, so none was compared.", "In a crystal of molecules, the gap in r²SCAN+rVV10 was typically 35 to 45% narrower than by G₀W₀ in our tests."], "structure": {"cell": {"a": 9.447, "b": 22.469, "c": 8.64, "beta": 107.87}, "sites": [["C", "4e", 0, 0.1611, 0.25], ["C", "8f", 0.0489, 0.3972, 0.536], ["C", "8f", 0.0661, 0.3398, 0.486], ["C", "8f", 0.0792, 0.0681, 0.1731], ["C", "8f", 0.0817, 0.13, 0.1681], ["C", "8f", 0.1316, 0.4431, 0.4992], ["C", "8f", 0.1677, 0.0331, 0.088], ["C", "8f", 0.1655, 0.327, 0.4011], ["C", "8f", 0.229, 0.4314, 0.4094], ["C", "8f", 0.2458, 0.373, 0.3617], ["H", "4e", 0, 0.2093, 0.25], ["H", "8f", 0.0318, 0.4066, 0.9015], ["H", "8f", 0.1203, 0.488, 0.5383], ["H", "8f", 0.1477, 0.1522, 0.1026], ["H", "8f", 0.1483, 0.0349, 0.7309], ["H", "8f", 0.1791, 0.282, 0.3628], ["H", "8f", 0.1792, 0.1361, 0.7086], ["O", "8f", 0.2135, 0.0561, 0.9831], ["N", "4e", 0, 0.0377, 0.25], ["N", "8f", 0.1902, 0.0242, 0.6391], ["Br", "8f", 0.0572, 0.2783, 0.9746]], "relaxed_in": "r²SCAN+rVV10", "before_relaxation": {"source": "a measured one from the Crystallography Open Database", "space_group": "C2/c", "cell": {"a": 9.55, "b": 22.698, "c": 8.748, "beta": 107.51}, "sites": [["C", "4e", 0, 0.1595, 0.25], ["C", "8f", 0.0511, 0.397, 0.5301], ["C", "8f", 0.0705, 0.3404, 0.483], ["C", "8f", 0.0794, 0.0679, 0.1744], ["C", "8f", 0.0821, 0.1288, 0.1697], ["C", "8f", 0.1312, 0.4429, 0.4927], ["C", "8f", 0.1692, 0.0324, 0.0919], ["C", "8f", 0.169, 0.3282, 0.3988], ["C", "8f", 0.229, 0.4312, 0.4052], ["C", "8f", 0.2466, 0.3738, 0.3597], ["H", "4e", 0, 0.2014, 0.25], ["H", "8f", 0.0168, 0.4046, 0.9121], ["H", "8f", 0.1198, 0.4819, 0.5263], ["H", "8f", 0.1385, 0.149, 0.1133], ["H", "8f", 0.1503, 0.0339, 0.7172], ["H", "8f", 0.1827, 0.289, 0.3685], ["H", "8f", 0.1866, 0.1342, 0.6992], ["O", "8f", 0.2144, 0.0551, 0.9885], ["N", "4e", 0, 0.0371, 0.25], ["N", "8f", 0.1912, 0.0238, 0.6434], ["Br", "8f", 0.0469, 0.2788, 0.973]]}}, "values": {"formation_energy_eV_per_atom": -0.091, "energy_above_hull_meV_per_atom": 280, "cohesive_energy_eV_per_atom": 5.22, "band_gap_eV": 2.77, "gap_is_direct": true, "least_direct_gap_eV": 2.77, "density_g_per_cm3": 1.81, "volume_Å3_per_atom": 11.19, "magnetic_order": "none", "covalent_groups_of_non_metals_per_formula_unit": {"C19H13Br2N3O2": 1}, "dimensions_of_bonding": 0, "is_polar": false, "nearest_neighbours_Å": {"H–N": 1.02, "C–H": 1.08, "C–O": 1.23, "C–N": 1.33, "C–C": 1.39, "C–Br": 1.9}, "neighbours": {"C1, C2, C5, C6, C8 and C10": "1 H at 1.08 to 1.09 Å and 2 C at 1.39 to 1.40 Å (C–C–C 118 to 121°)", "C3": "2 C at 1.39 Å (121° apart) and 1 Br at 1.90 Å", "C4 and C9": "1 N at 1.33 to 1.40 Å and 2 C at 1.39 to 1.50 Å", "C7": "1 O at 1.23 Å, 1 N at 1.35 Å and 1 C at 1.50 Å", "H1, H2, H3, H4, H6 and H7": "1 C at 1.08 to 1.09 Å", "H5": "1 N at 1.02 Å, facing 1 O at 2.13 Å (N–H···O 142°)", "O": "1 C at 1.23 Å", "N1": "2 C at 1.33 Å (118° apart)", "N2": "1 H at 1.02 Å and 2 C at 1.35 and 1.40 Å (C–N–C 129°)", "Br": "1 C at 1.90 Å"}, "lowest_mixture_of_other_formulas": [{"formula": "C", "share_of_atoms": 0.474}, {"formula": "NH4Br", "space_group": "P-43m", "share_of_atoms": 0.308, "formation_energy_eV_per_atom": -0.6, "structure_is_from": "the Materials Project"}, {"formula": "(NH4)2CO3·H2O", "space_group": "Pnma", "share_of_atoms": 0.218, "formation_energy_eV_per_atom": -0.855, "structure_is_from": "OQMD"}], "energy_above_that_mixture_meV_per_atom": 280}, "measured": ["Measured at 130 K: a = 9.550 Å, b = 22.698 Å, c = 8.748 Å and β = 107.51° (Waris et al., Acta Crystallographica E, 2013; COD 2237583). The relaxed volume is 3.5% smaller. In the measured cell, the relaxed fractional coordinates put every atom but H within 0.10 Å of its measured place, and every H within 0.20 Å. A measured place of H is often rough, above all where it was found with X-rays, which hardly see H and put it too near the atom that it is bonded to."], "notes_on_the_results": {"notes": ["DFT reaches this structure both by itself and after a learned potential has taken the relaxation's first steps. No distortion of lower symmetry was looked for, except any that an order of spins or orbitals brings, so the crystal may be unstable against one.", "The strongest bonds, judged by their lengths, form separate C₁₉H₁₃O₂N₃Br₂ groups, and the shortest contact between those is H–O at 2.13 Å. Between atoms other than H it is O–N at 3.00 Å.", "No moments survive from a start with parallel spins.", "The band gap is direct, at the zone-boundary point k = (0.5, 0.5, 0). Here k is in the reciprocal axes of the conventional cell."]}, "run_times": {"relaxation_and_ground_state": ["The learned potential PET-MAD, first guess at the structure, which DFT may not use (78 atoms): 43 s on 4 vCPUs (AMD EPYC).", "r²SCAN+rVV10 single point, 2 runs (78 atoms, 12 k-points, spin-polarised): 12 to 14 s each on 16 vCPUs (AMD EPYC).", "r²SCAN+rVV10 relaxation, 4 runs (78 atoms): from 11 s (12 k-points, 2 steps) to 83 s (12 k-points, 15 steps) on 16 vCPUs, summing to 2.7 min.", "r²SCAN+rVV10 single point with band energies, 2 runs (78 atoms, 12 k-points): 32 s (bands at 43 k-points) and 43 s (bands at 64 k-points) on 16 vCPUs (Intel Xeon).", "Together these used 73 vCPU-minutes."]}}